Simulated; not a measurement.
{"material": "Ir(111) on Al₂O₃(11−20) (corundum structure)", "family": "metal films on oxides and halides", "design": {"metal": "Ir(111)", "substrate": "Al2O3(11-20)"}, "interface": "Ir(111) on Al₂O₃(11−20) (corundum structure)", "metal_structure": "fcc", "model": "A clean film on a clean face, at 0 K. It is strained to a common cell with at least six of its atoms to a layer, and never to a smaller one or a multiple of that, even where the two lattices match, so it usually meets the face at many different sites. The work of adhesion is the work to part them, or twice the metal's surface energy if that is less. The contact angle follows from it by the Young–Dupré equation.", "method": "r²SCAN+rVV10 with PAW at 450 eV, in the DFT code. The learned potential PET-MAD searched for the face's reconstruction and the film's placing, and DFT relaxed the lowest that it found, with the ceramic's lower half held and the film's outer layers rigid. There is no dipole correction. Each material's crystal and surface energy, and an insulator's band edges, were calculated once beforehand, and aren't among this design's timed runs.", "check_against_measurements": {"summary": "The work of adhesion was compared with published wetting, mostly read at second hand (Harding 1970, Ogino 1973, Li 1992, Gladkikh 2015, and others). Nearly all is of liquid drops, whose works were divided by 0.78, the median ratio of the liquids' measured tensions to the calculated surface energies. On 46 pairs, changes were 0.73 J/m² off, against 0.84 for predicting none, but changes of substrate alone were no better than predicting none, and Fe, Co and Ni on silica came out about 1 J/m² too low. So the least change is supported only for a change of metal. A single contact angle, fitted to all pairs, does better, at 0.60. Pairs that reacted in the laboratory were left out, though some are allowed here, such as Ti on MgO. The angle was not scored, and the height and the barrier are unchecked. Three pairs that were found later, on Y₂O₃ and BaTiO₃, were missed by 0.4 to 0.6 J/m², and leave those figures nearly as they are. Only 16 of the listed crystals were compared, so the rest are unchecked, as are films of Sb, Bi and compounds.", "properties": {"work of adhesion": {"bar": "missed, with an error in a change of 0.73 J/m² where at most 0.45 was allowed, and 73% of signs right where 80% were needed", "least_change_taken_as_resolved": "0.8 J/m²"}}, "failed": {"a work of adhesion's change between two substrates": "an error in a change of 0.68 J/m², against a bar of 0.45 and 0.60 for predicting no change"}}, "work_of_adhesion_J_per_m2": 1.38, "work_to_part_J_per_m2": 1.38, "work_to_part_before_sides_relax_J_per_m2": 2.22, "work_to_part_by_PET_MAD_J_per_m2": 0.72, "given_back_as_sides_relax_J_per_m2": {"film": 0.09, "ceramic": 0.74}, "contact_angle_degrees": 122, "metal_surface_energy_J_per_m2": 2.91, "ceramic_surface_energy_mean_of_both_faces_J_per_m2": 2.51, "first_layer_above_highest_ceramic_atom_angstrom": 1.97, "first_layer_to_nearest_ceramic_atom": {"Ir–O": {"least_angstrom": 2.09, "mean_angstrom": 2.53, "film_atoms": 11, "film_atoms_near_the_least": 6, "near_means_within_angstrom": 0.35}, "Ir–Al": {"least_angstrom": 2.58, "mean_angstrom": 2.99, "film_atoms": 11, "film_atoms_near_the_least": 3, "near_means_within_angstrom": 0.35}}, "in_the_top_angstrom_of_a_cell_of_the_bare_face": "3 O and 4 Al", "area_angstrom2": 71.2, "film_principal_strains": [0.0537, -0.0355], "angle_as_laid_between_film_shortest_in_plane_bond_and_face_shortest_repeat_degrees": 13.0, "k_mesh": [4, 3, 1], "electron_barrier_with_HSE06_edges_eV": 3.85, "ceramic_HSE06_gap_on_its_mesh_eV": 8.16, "barrier_range_over_the_middle_atoms_eV": 0.37, "barrier_definition": "The bulk's HSE06 conduction edge, lined up on the electrostatic potential at the slab's middle atoms, less the slab's r²SCAN+rVV10 Fermi level. The range is the span of those atoms' line-ups. That span is between single sites of a thin, relaxed slab, and isn't the mean's error. In 173 test designs the innermost atoms alone moved the mean by at most about 0.25 eV.", "bulk_HSE06_and_r2SCAN_edges_seconds_on_16_CPUs": 27, "structure_relaxed_by_PET_MAD": {"cell_angstrom": [[-6.986, 0.0, 0.0], [-1.041, -10.188, 0.0], [0.0, 0.0, 28.492]], "elements": ["O", "O", "O", "O", "O", "O", "Al", "Al", "Al", "Al", "Al", "Al", "Al", "Al", "O", "O", "O", "O", "O", "O", "O", "O", "O", "O", "O", "O", "Al", "Al", "Al", "Al", "Al", "Al", "Al", "Al", "O", "O", "O", "O", "O", "O", "O", "O", "O", "O", "O", "O", "Al", "Al", "Al", "Al", "Al", "Al", "Al", "Al", "O", "O", "O", "O", "O", "O", "O", "O", "O", "O", "O", "O", "Al", "Al", "Al", "Al", "Al", "Al", "Al", "Al", "O", "O", "O", "O", "O", "O", "Ir", "Ir", "Ir", "Ir", "Ir", "Ir", "Ir", "Ir", "Ir", "Ir", "Ir", "Ir", "Ir", "Ir", "Ir", "Ir", "Ir", "Ir", "Ir", "Ir", "Ir", "Ir", "Ir", "Ir", "Ir", "Ir", "Ir", "Ir", "Ir", "Ir", "Ir", "Ir", "Ir", "Ir", "Ir", "Ir", "Ir", "Ir", "Ir", "Ir", "Ir", "Ir", "Ir", "Ir"], "positions_angstrom": [[-2.269, -5.097, 5.5], [-1.748, -0.003, 5.5], [-4.524, -3.286, 5.752], [-5.044, -8.379, 5.752], [-6.476, -1.809, 5.753], [-6.997, -6.903, 5.753], [-2.913, -3.767, 6.387], [-3.434, -8.861, 6.387], [-1.103, -1.332, 6.388], [-1.623, -6.426, 6.388], [-4.738, -1.608, 6.476], [-5.259, -6.702, 6.476], [-6.262, -3.488, 6.475], [-6.782, -8.582, 6.475], [-1.038, -3.317, 7.044], [-1.558, -8.411, 7.044], [-2.978, -1.778, 7.046], [-3.499, -6.872, 7.046], [-5.76, -5.094, 7.277], [-5.24, -0.0, 7.277], [-5.5, -2.548, 7.971], [-6.021, -7.641, 7.971], [-0.75, -0.761, 8.097], [-1.271, -5.855, 8.097], [-3.264, -4.333, 8.097], [-3.785, -9.427, 8.097], [-6.073, -1.021, 8.82], [-6.594, -6.115, 8.82], [-4.927, -4.073, 8.821], [-5.447, -9.167, 8.821], [-1.46, -4.03, 8.76], [-1.98, -9.124, 8.76], [-2.555, -1.064, 8.76], [-3.076, -6.158, 8.76], [-6.75, -4.314, 9.521], [-7.271, -9.407, 9.521], [-4.249, -0.78, 9.521], [-4.77, -5.874, 9.521], [-2.007, -2.547, 9.713], [-2.527, -7.641, 9.713], [-2.269, -5.099, 10.287], [-1.734, -0.002, 10.278], [-4.53, -3.314, 10.484], [-5.028, -8.385, 10.471], [-6.492, -1.754, 10.5], [-7.011, -6.837, 10.505], [-2.85, -3.6, 11.175], [-3.343, -8.684, 11.171], [-1.189, -1.503, 11.19], [-1.718, -6.58, 11.232], [-4.699, -1.475, 11.213], [-5.21, -6.562, 11.232], [-6.335, -3.578, 11.15], [-6.824, -8.657, 11.13], [-1.021, -3.319, 11.886], [-1.496, -8.426, 11.872], [-2.988, -1.783, 11.875], [-3.515, -6.886, 11.947], [-5.779, -5.042, 12.071], [-5.178, 0.065, 12.007], [-5.46, -2.491, 12.772], [-5.991, -7.608, 12.781], [-0.753, -0.84, 13.028], [-1.336, -5.913, 12.997], [-3.268, -4.352, 12.866], [-3.705, -9.45, 12.832], [-5.996, -1.214, 14.022], [-6.629, -6.21, 13.877], [-5.017, -4.103, 13.502], [-5.467, -9.248, 13.427], [-1.492, -4.036, 13.493], [-1.839, -9.189, 13.463], [-2.543, -1.171, 13.522], [-3.111, -6.311, 13.674], [-6.86, -4.308, 14.251], [-7.169, -9.535, 14.248], [-4.059, -0.645, 14.285], [-4.785, -5.745, 14.29], [-2.192, -2.664, 14.4], [-2.509, -7.855, 14.406], [-6.839, -9.49, 16.424], [-8.866, -11.347, 16.448], [-8.46, -14.271, 16.402], [-7.121, -6.796, 16.362], [-11.38, -10.5, 16.371], [-10.928, -13.259, 16.378], [-10.531, -15.994, 16.479], [-9.284, -8.551, 16.391], [-6.486, -12.405, 16.378], [-12.978, -15.194, 16.418], [-11.734, -7.775, 16.486], [-6.218, -8.079, 18.632], [-8.32, -9.865, 18.577], [-7.94, -12.701, 18.612], [-7.576, -15.483, 18.628], [-10.768, -9.032, 18.578], [-10.413, -11.742, 18.603], [-9.997, -14.489, 18.587], [-8.648, -7.127, 18.664], [-12.877, -10.861, 18.608], [-12.461, -13.649, 18.55], [-12.116, -16.407, 18.647], [-5.64, -6.555, 20.779], [-7.734, -8.407, 20.779], [-7.383, -11.186, 20.779], [-7.032, -13.964, 20.779], [-10.18, -7.481, 20.779], [-9.829, -10.26, 20.779], [-9.478, -13.038, 20.779], [-9.127, -15.817, 20.779], [-12.275, -9.333, 20.779], [-11.924, -12.112, 20.779], [-11.572, -14.89, 20.779], [-6.802, -9.642, 22.992], [-8.897, -11.494, 22.992], [-8.546, -14.273, 22.992], [-7.153, -6.864, 22.992], [-11.342, -10.568, 22.992], [-10.991, -13.347, 22.992], [-10.64, -16.125, 22.992], [-9.248, -8.716, 22.992], [-6.451, -12.421, 22.992], [-13.086, -15.199, 22.992], [-11.694, -7.79, 22.992]]}, "structure_relaxed_by_DFT": {"cell_angstrom": [[-6.986, 0.0, 0.0], [-1.041, -10.188, 0.0], [0.0, 0.0, 28.492]], "elements": ["O", "O", "O", "O", "O", "O", "Al", "Al", "Al", "Al", "Al", "Al", "Al", "Al", "O", "O", "O", "O", "O", "O", "O", "O", "O", "O", "O", "O", "Al", "Al", "Al", "Al", "Al", "Al", "Al", "Al", "O", "O", "O", "O", "O", "O", "O", "O", "O", "O", "O", "O", "Al", "Al", "Al", "Al", "Al", "Al", "Al", "Al", "O", "O", "O", "O", "O", "O", "O", "O", "O", "O", "O", "O", "Al", "Al", "Al", "Al", "Al", "Al", "Al", "Al", "O", "O", "O", "O", "O", "O", "Ir", "Ir", "Ir", "Ir", "Ir", "Ir", "Ir", "Ir", "Ir", "Ir", "Ir", "Ir", "Ir", "Ir", "Ir", "Ir", "Ir", "Ir", "Ir", "Ir", "Ir", "Ir", "Ir", "Ir", "Ir", "Ir", "Ir", "Ir", "Ir", "Ir", "Ir", "Ir", "Ir", "Ir", "Ir", "Ir", "Ir", "Ir", "Ir", "Ir", "Ir", "Ir", "Ir", "Ir"], "positions_angstrom": [[-2.269, -5.097, 5.5], [-1.748, -0.003, 5.5], [-4.524, -3.286, 5.752], [-5.044, -8.379, 5.752], [-6.476, -1.809, 5.753], [-6.997, -6.903, 5.753], [-2.913, -3.767, 6.387], [-3.434, -8.861, 6.387], [-1.103, -1.332, 6.388], [-1.623, -6.426, 6.388], [-4.738, -1.608, 6.476], [-5.259, -6.702, 6.476], [-6.262, -3.488, 6.475], [-6.782, -8.582, 6.475], [-1.038, -3.317, 7.044], [-1.558, -8.411, 7.044], [-2.978, -1.778, 7.046], [-3.499, -6.872, 7.046], [-5.76, -5.094, 7.277], [-5.24, -0.0, 7.277], [-5.5, -2.548, 7.971], [-6.021, -7.641, 7.971], [-0.75, -0.761, 8.097], [-1.271, -5.855, 8.097], [-3.264, -4.333, 8.097], [-3.785, -9.427, 8.097], [-6.073, -1.021, 8.82], [-6.594, -6.115, 8.82], [-4.927, -4.073, 8.821], [-5.447, -9.167, 8.821], [-1.46, -4.03, 8.76], [-1.98, -9.124, 8.76], [-2.555, -1.064, 8.76], [-3.076, -6.158, 8.76], [-6.75, -4.314, 9.521], [-7.271, -9.407, 9.521], [-4.249, -0.78, 9.521], [-4.77, -5.874, 9.521], [-2.007, -2.547, 9.713], [-2.527, -7.641, 9.713], [-2.271, -5.099, 10.277], [-1.735, -0.003, 10.269], [-4.525, -3.312, 10.47], [-5.025, -8.389, 10.46], [-6.493, -1.756, 10.486], [-7.013, -6.839, 10.491], [-2.847, -3.599, 11.172], [-3.341, -8.683, 11.17], [-1.189, -1.505, 11.186], [-1.72, -6.583, 11.227], [-4.695, -1.477, 11.206], [-5.21, -6.563, 11.229], [-6.334, -3.574, 11.152], [-6.815, -8.657, 11.14], [-1.024, -3.321, 11.874], [-1.496, -8.428, 11.854], [-2.988, -1.783, 11.864], [-3.517, -6.887, 11.938], [-5.778, -5.042, 12.053], [-5.178, 0.055, 12.012], [-5.466, -2.501, 12.73], [-5.997, -7.61, 12.736], [-0.744, -0.844, 12.984], [-1.331, -5.914, 12.959], [-3.269, -4.346, 12.848], [-3.705, -9.463, 12.814], [-5.985, -1.203, 13.953], [-6.638, -6.209, 13.847], [-5.024, -4.104, 13.484], [-5.459, -9.228, 13.439], [-1.502, -4.052, 13.479], [-1.838, -9.201, 13.439], [-2.54, -1.154, 13.504], [-3.103, -6.302, 13.675], [-6.864, -4.306, 14.211], [-7.17, -9.524, 14.21], [-4.07, -0.657, 14.248], [-4.797, -5.748, 14.25], [-2.178, -2.656, 14.37], [-2.514, -7.872, 14.356], [-6.849, -9.511, 16.349], [-8.872, -11.379, 16.351], [-8.45, -14.254, 16.334], [-7.123, -6.796, 16.308], [-11.374, -10.511, 16.3], [-10.938, -13.256, 16.301], [-10.521, -15.967, 16.386], [-9.279, -8.52, 16.331], [-6.473, -12.407, 16.308], [-12.997, -15.232, 16.343], [-11.749, -7.796, 16.383], [-6.227, -8.103, 18.53], [-8.333, -9.905, 18.493], [-7.949, -12.707, 18.504], [-7.582, -15.483, 18.529], [-10.776, -9.033, 18.478], [-10.415, -11.761, 18.498], [-10.011, -14.492, 18.505], [-8.662, -7.155, 18.556], [-12.88, -10.851, 18.506], [-12.476, -13.663, 18.456], [-12.121, -16.418, 18.532], [-5.652, -6.574, 20.684], [-7.747, -8.426, 20.684], [-7.396, -11.205, 20.684], [-7.044, -13.984, 20.684], [-10.192, -7.5, 20.684], [-9.841, -10.279, 20.684], [-9.49, -13.057, 20.684], [-9.139, -15.836, 20.684], [-12.287, -9.353, 20.684], [-11.936, -12.131, 20.684], [-11.585, -14.91, 20.684], [-6.814, -9.661, 22.897], [-8.909, -11.514, 22.897], [-8.558, -14.292, 22.897], [-7.166, -6.883, 22.897], [-11.355, -10.588, 22.897], [-11.004, -13.366, 22.897], [-10.652, -16.145, 22.897], [-9.26, -8.735, 22.897], [-6.463, -12.44, 22.897], [-13.098, -15.218, 22.897], [-11.706, -7.809, 22.897]]}, "run_times": ["search of a film's placings with PET-MAD (124 atoms): 130 s on 16 vCPUs (AMD EPYC).", "r²SCAN+rVV10 relaxation of a slab, 5 runs (44 to 124 atoms): 42 to 390 s each on 16 vCPUs (AMD EPYC).", "r²SCAN+rVV10 levels of a slab (124 atoms): 77 s on 16 vCPUs (AMD EPYC)."]}